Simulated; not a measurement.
{"material": "amorphous As₁₆S₈₄", "nominal_atomic_percent": {"As": 16.0, "S": 84.0}, "how_its_cells_were_made": "A learned potential (a NEP) cooled 6 melts of about 100 atoms (starting temperature 1200 K) at 0.7 K/ps, under 0.3 GPa, and another, PET-MAD, annealed them. VASP, in r²SCAN+rVV10 without spin, then relaxed each glass's atoms and volume at 0 K. The melts were cooled under a load, which was chosen to bring six trial glasses near their measured densities. So fast a quench leaves more disorder than a real glass has, and the composition may really crystallise or unmix.", "cell": "Number 5 of 6. One cell's values scatter about the glass's.", "atoms_in_the_cell": {"As": 16, "S": 84}, "structure": {"method": "A learned potential's quench, last relaxed in r²SCAN+rVV10 by our DFT code.", "cubic_cell_side_angstrom": 13.977, "positions_angstrom": {"As": [[6.62, 2.06, 5.35], [12.39, 3.33, 3.69], [1.12, 12.93, 5.54], [12.62, 3.48, 13.78], [7.37, 6.53, 4.84], [2.13, 5.69, 1.58], [8.17, 4.01, 12.38], [8.17, 11.18, 3.09], [4.99, 4.18, 12.68], [1.03, 1.28, 12.15], [2.38, 7.39, 9.02], [11.25, 7.44, 12.44], [1.58, 9.01, 12.61], [11.51, 1.69, 6.29], [8.17, 8.13, 13.02], [3.78, 0.65, 3.62]], "S": [[11.03, 12.96, 8.92], [0.07, 13.29, 1.49], [7.38, 11.16, 11.84], [5.22, 9.7, 2.93], [3.21, 9.85, 0.0], [11.43, 6.26, 2.64], [6.75, 5.11, 13.81], [7.69, 13.4, 8.53], [11.87, 0.54, 9.95], [1.21, 5.93, 7.72], [9.63, 6.56, 13.79], [4.88, 12.78, 4.34], [11.59, 1.52, 0.27], [0.99, 10.61, 2.99], [5.51, 0.78, 2.16], [4.37, 7.44, 7.86], [9.99, 7.16, 6.95], [12.94, 7.46, 1.96], [11.33, 10.94, 5.99], [13.65, 9.89, 13.52], [1.78, 10.51, 10.84], [9.82, 2.33, 0.97], [4.42, 0.63, 13.0], [7.35, 11.37, 8.61], [13.77, 11.04, 10.65], [9.54, 13.61, 7.63], [0.57, 7.53, 6.51], [13.46, 11.72, 12.55], [1.64, 4.07, 10.39], [9.65, 9.72, 2.14], [8.0, 12.96, 12.72], [9.89, 8.84, 8.1], [5.23, 8.73, 9.24], [1.7, 10.78, 4.9], [10.96, 6.28, 10.5], [4.73, 10.8, 6.74], [11.43, 10.53, 2.78], [6.39, 3.17, 11.21], [2.18, 5.4, 11.88], [2.55, 13.76, 13.0], [13.37, 1.32, 8.73], [7.86, 4.41, 7.87], [0.55, 12.34, 7.66], [8.36, 2.03, 13.55], [7.01, 3.56, 3.64], [4.12, 5.97, 11.5], [6.8, 10.71, 6.74], [1.04, 8.94, 7.99], [11.03, 3.56, 7.6], [1.02, 0.04, 8.74], [2.6, 2.32, 10.84], [0.19, 6.46, 0.62], [9.45, 12.6, 0.14], [5.35, 10.97, 11.7], [1.76, 12.13, 1.83], [3.35, 6.08, 4.49], [4.65, 1.87, 0.65], [9.88, 9.18, 11.95], [8.84, 13.1, 2.04], [11.64, 9.87, 7.68], [5.44, 7.74, 2.28], [13.41, 2.76, 5.66], [10.53, 2.11, 4.29], [7.35, 7.18, 2.64], [8.57, 4.67, 4.35], [12.63, 5.1, 10.68], [2.24, 7.25, 3.21], [9.25, 7.79, 5.12], [6.4, 10.85, 1.71], [1.69, 3.86, 3.0], [4.34, 12.76, 6.36], [7.28, 6.85, 11.22], [9.35, 3.25, 8.75], [12.06, 9.61, 4.47], [12.04, 5.45, 4.44], [7.15, 8.09, 9.59], [13.05, 13.22, 4.59], [12.05, 3.33, 11.58], [13.83, 0.5, 3.14], [4.78, 9.28, 12.81], [4.35, 2.14, 5.23], [0.82, 2.77, 13.86], [6.27, 3.27, 7.3], [1.87, 4.72, 4.87]]}}, "density": {"method": "The volume that VASP's r²SCAN+rVV10 gave after the learned potential's quench.", "known_error": "It was about 4% under the measured density in 32 chalcogenide glasses and films.", "g_per_cm3": 2.37}, "thermal_conductivity": {"method": "Calculated by the harmonic theory of Allen and Feldman, in r²SCAN+rVV10 without spin, by our plane-wave PAW DFT code. That relaxed the cell's atoms again at its volume, to 0.003 eV/Å, and found its force constants by perturbation theory, at 300 eV and Γ. They were interpolated to 4×4×4 wavevectors, with the long-ranged forces of the Born charges. A mode's diffusivity sums its couplings to the others by the heat flux, and we gave that sum's delta function a Gaussian's standard deviation of 0.62 meV, which is four spacings of the lower half of the modes. The modes have Bose–Einstein statistics, and the structure is frozen at every temperature. Anharmonicity, the long free paths of sound waves, any electrons' heat and a film's interfaces are left out.", "known_error": "It usually reads low, and it failed its check on changes. For about 35 chalcogenide glasses and films at room temperature, it gave a median of about 0.75 of the measured value, and 0.6 to 1.15 for eight in ten. Most bulk selenides read about 0.7, as did Ge₂Sb₂Te₅, the best-measured film, while one laboratory's films and two Te-rich glasses mostly read high. It followed the changes among bulk Ge–Ga–Se glasses, but among like tellurides it did worse than assuming none. Other temperatures are unchecked, and many such glasses soften or crystallise below 600 K.", "cautions": ["Some of these results are doubtful; see the notes after them."], "at_300_k_w_per_m_k": 0.153, "along_x_y_and_z_at_300_k_w_per_m_k": [0.184, 0.146, 0.128], "by_temperature_w_per_m_k": {"100 K": 0.135, "150 K": 0.145, "200 K": 0.149, "250 K": 0.151, "300 K": 0.153, "400 K": 0.154, "500 K": 0.155, "600 K": 0.155}, "notes_on_the_results": {"cautions": ["In this cell, some interpolated modes away from Γ are imaginary, and are left out."]}}, "dielectric_response": {"method": "Perturbation theory in r²SCAN+rVV10 by our DFT code, on one shifted k-point, with the ions' part from the harmonic modes at Γ. One soft mode can dominate that part in a cell.", "known_error": "These weren't checked against measurements, and defect levels in a quenched cell's gap can inflate them. In 99 chalcogenide cells the electronic constant was a median 6% above that of a method in VASP, and the static one 9%.", "electronic_dielectric_constant": 4.92, "static_dielectric_constant": 5.74, "mean_born_charges_e": {"As": 1.6, "S": -0.3}}, "run_times": ["r²SCAN+rVV10 relaxation, perturbation theory with a field and Allen–Feldman sums in our DFT code (100 atoms): 636 s on 16 vCPUs (AMD EPYC)."]}